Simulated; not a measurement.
{"formula": "BaPtOsO6", "space_group": "P312", "property": "a calculation that gave no result", "of": {"calculation": "magnetocrystalline anisotropy", "settings": {"functional": "r2SCAN", "self-consistent": false}}, "method": {"name": "magnetocrystalline anisotropy, for the crystal as relaxed in r²SCAN", "program": "dft"}, "notes": ["The remaining notes are on the crystal's structure and ground state.", "Without a U, r²SCAN can turn an insulating oxide or halide with moments into a metal.", "The magnetic orders were compared without spin–orbit coupling, which is strong on Os, and can change which is lowest.", "r²SCAN can give a metal moments that are too large, or that the real one lacks, and can choose the wrong order."], "caution": "The crystal's structure or ground state is in some doubt; see the notes after the results.", "structure": {"cell": {"a": 5.296, "c": 5.659}, "sites": [["Ba", "1a", 0, 0, 0], ["Pt", "1d", "1/3", "2/3", 0.5], ["Os", "1f", "2/3", "1/3", 0.5], ["O", "6l", 0.3863, 0.0104, 0.3117]], "relaxed_in": "r²SCAN", "starting_structure": "a calculated one from the Alexandria database"}, "ground_state": {"method": "r²SCAN", "program": "dft", "energy_above_hull_meV_per_atom": 29, "magnetic_order": "ferromagnetic", "kind_of_order_is_decided_in_this_method": false}, "notes_on_the_results": {"notes": ["The anisotropy is not settled, since the spins' response to spin–orbit coupling could not be solved.", "The remaining notes are on the crystal's structure and ground state.", "The magnetic order is undecided, since the lowest states are too close to rank with confidence.", "A distortion to a lower symmetry strains the crystal by up to 1.3% and shifts atoms by up to 0.04 Å, which is averaged out in the structure that is given."]}, "run_times": {"this_calculation": ["r²SCAN single point with force-theorem magnetic anisotropy, stopped by an error (9 atoms, 288 k-points, spin-polarised): 2.1 min on 16 vCPUs (Intel Xeon)."]}}